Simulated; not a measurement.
{"formula": "Li3SbO4", "space_group": "P2/c", "property": "point defect", "of": {"defect": "interstitial Li"}, "method": {"name": "DD-RSH-CAM supercell at one k-point, with the atoms held where r²SCAN left them after a search in PBEsol, and corrected for its size", "program": "VASP 6.6.1, with our DFT code for the band gap and the permittivities, and pydefect 0.10.1 for the correction"}, "notes": ["Charges from +1 to −1 were calculated, in a supercell of 96 atoms whose images lie 9.9 Å apart. There, at one mean-value k-point, away from Γ, VASP relaxed seven defect structures with PBEsol, and then, with r²SCAN, the best at each charge that the defect held. A relaxation stops, often at its first step in the second functional, once it is predicted to gain under 4 meV more in the first or 8 meV in the second, and that gain is counted. One that runs out of steps may have up to 50 meV left. The size correction (after Kumagai and Oba) uses a static permittivity of 11.6 to 14.1 by axis.", "VASP then ran DD-RSH-CAM on four of the defect's structures and on the perfect cell, with the atoms held. Those are the states that were stable in r²SCAN or might become so, and the hybrid hasn't tested any other charge. The valence-band top is the perfect cell's highest level, moved by r²SCAN's step from its k-point to the true top, and the gap of 7.1 eV is DD-RSH-CAM's by our DFT code. These values leave out spin–orbit coupling, which hardly changes the ground state's gap. DD-RSH-CAM's share of exact exchange falls from 100% at short range to 30% at long range, which is the inverse of the crystal's electronic permittivity, and is half way between at 0.3 Å.", "Only its likeliest places were calculated, so a lower one may have been missed. Only the nearest neighbours are listed, so longer bonds may be left out.", "In our tests on nine oxides of Zn, Cd or main-group metals, DD-RSH-CAM's gap was always wider than the measured one, by 0.7 eV on average. So this gap may be too wide, and levels may lie nearer one edge or both than is given.", "The remaining notes are on the crystal's structure and ground state.", "The gap in r²SCAN is typically 20 to 30% too narrow, by our tests."], "caution": "Some of these results are doubtful; see the notes after them.", "values": {"host_band_gap_eV": 7.06, "stable_charges": null, "transition_levels": null}, "structure": {"cell": {"a": 5.113, "b": 6.079, "c": 5.113, "beta": 108.54}, "sites": [["Li", "2e", 0, 0.0709, 0.25], ["Li", "2e", 0, 0.6469, 0.25], ["Li", "2f", 0.5, 0.8891, 0.25], ["Sb", "2f", 0.5, 0.3555, 0.25], ["O", "4g", 0.255, 0.1386, 0.0227], ["O", "4g", 0.2762, 0.3977, 0.5061]], "relaxed_in": "r²SCAN", "starting_structure": "a measured one from the Crystallography Open Database"}, "ground_state": {"method": "r²SCAN", "program": "our DFT code", "energy_above_hull_meV_per_atom": 0, "magnetic_order": "none"}, "notes_on_the_results": {"notes": ["The study in r²SCAN has these doubts. At a charge of 0 the electron is loosely trapped. In our tests such ones came out up to 1.1 eV deeper than in HSE06, so that charge's energy and levels aren't settled. A charge more negative than 0 would be unusual for this defect, and isn't counted. Whether a charge more negative than 0 is stable isn't known, since that turns on an energy that this method can't give. The hybrid ran only on its structures, so a level beside a charge of −1 isn't settled here either.", "As the Fermi level rises through the gap, the defect's charge seems to go from +1 to −1. (+1/−1) isn't settled: at a charge of 0, the study in r²SCAN, with self-interaction taken out, traps its electron, and the hybrid binds it less than that study does, and by under 0.6 eV if at all, on a structure from that study. Whatever that state's energy, the charges +1 and −1 cross 6.25 eV above the valence-band top and 0.81 eV below the conduction-band bottom, so the donor level is at least that deep. The charge of −1 may not be stable at all, since the state at a charge of 0 may lie lower.", "Counting from the valence-band top, the study from r²SCAN's energies, in HSE06's gap of 5.1 eV, has (+1/0) at 4.32 eV; (0/−1) unsettled at 5.09 eV. That puts (+1/0) 0.83 eV below HSE06's conduction-band bottom. That study's energy at a charge of 0 isn't plain r²SCAN's, whose self-interaction tends to spread a carrier. The trapped electron's energy is taken from its orbital, as calculated in the same structure without that carrier. Not all of that study's levels are settled.", "At a charge of +1, it has 4 O at 1.86 to 1.92 Å and 3 Li at 2.14 to 2.25 Å. At a charge of −1, it has 4 O at 1.81 to 1.92 Å and 2 Li at 2.15 to 2.18 Å.", "At a charge of −1, DD-RSH-CAM leaves a force of 1.1 eV/Å, net of any in the perfect cell, on an atom, so that state might gain up to some tenths of an eV by relaxing. With self-interaction taken out, the study in r²SCAN traps an electron 0.83 eV from the conduction-band bottom, at a charge of 0. Methods can differ by half an eV or more on such a carrier, even on one structure.", "At a charge of −1 the defect has more electrons than its kind usually holds. The extra electrons may be trapped on the host's atoms beside it, and no run shows whether they would be lower if trapped far away.", "These further numbers aren't settled. A state at a charge of 0 isn't counted, since a carrier is bound less than in r²SCAN with its self-interaction taken out. If it is counted, then by DD-RSH-CAM's own states, at +1, 0 and −1, the metastable (+1/0) lies 0.27 eV below the conduction-band bottom."], "on_the_method": {"known_error": "This sort of defect wasn't checked systematically, but donors' levels deeper than 0.1 eV were 0.4 eV from measured ones on average, and anion vacancies' 0.2 eV."}}, "run_times": {"this_property": ["Our DFT code, r²SCAN DFPT permittivity and Born charges with their ground state (16 atoms, 60 k-points, further k-points of its own for the field's response): 11 s on 16 vCPUs (AMD EPYC).", "Our DFT code, RPA@r²SCAN dielectric matrix at one q-point with its ground state (16 atoms, 4 k-points, 628 empty bands, 150 eV screening cutoff): 11 s on 16 vCPUs (AMD EPYC).", "Our DFT code, DD-RSH-CAM single point (16 atoms, 45 k-points): 21 s on 16 vCPUs (AMD EPYC).", "Our DFT code, DD-RSH-CAM's screened stand-in single point with band energies (16 atoms, 45 k-points, bands at 2 k-points): 94 s on 16 vCPUs (Intel Xeon).", "Our DFT code, r²SCAN single point (16 atoms, 60 k-points): 8 s on 4 vCPUs (Intel Xeon 6975P-C).", "Our DFT code, HSE06 single point with band energies (16 atoms, 45 k-points, bands at 2 k-points): 59 s on 16 vCPUs (Intel Xeon).", "Our DFT code, r²SCAN single point with band energies (16 atoms, 126 k-points, bands at 4 k-points): 13 s on 4 vCPUs (Intel Xeon 6975P-C).", "Our DFT code, r²SCAN DFPT Γ-point phonons, permittivity and Born charges with their ground state (16 atoms, 60 k-points, further k-points of its own for the field's response): 26 s on 16 vCPUs (AMD EPYC).", "pydefect, finite-size charge corrections, 14 runs: 2 to 6 s each on 4 vCPUs (AMD EPYC), summing to 46 s.", "Its runs, timed or not, include those on the perfect crystal, and the semilocal search for the defect's structures."]}}